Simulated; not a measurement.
{"formula": "ZrNiAl3", "space_group": "P2_1/m", "property": "orbital make-up of the electronic states", "method": {"name": "r²SCAN, with Löwdin's projections of the states", "program": "our DFT code", "known_error": "In our tests on 61 crystals, our DFT code and VASP agreed within 0.05 eV on a centre and 1 point on a share nine times in ten, but another choice of orbitals often changes a share by 10 to 60% of itself, and typically moves a centre by 0.1 eV, or by 0.3 for an early metal's d and 0.7 for a metal's p."}, "notes": ["Our DFT code projects the states on free atoms' orbitals, made orthogonal by Löwdin's method, and our own script averages over energy, so counts and shares are approximate.", "A shell's centre is the mean energy of the middle 80% of its filled states, over all its element's atoms, and its marks are the means around their 10% and 90% points. Its count includes its share of the bonds, so a formally empty shell has one too.", "Energies are from the Fermi level, and states are counted down to −12 eV, or −17 for Zr 4d and Al 3p. A shell may have gaps between its marks, so its centre is a mean and needn't be a level. Weight in a distant band can pull a mark far out, and the centre too.", "Densities of states are of both spins, and are converged to about 5%, except beside narrow peaks and in dips. Those at the Fermi level are averaged over about 0.1 eV, so beside a steep edge they take in its tail.", "The rest of the states lies in shells that aren't named, such as most elements' outer s, or in no orbital, as between the atoms. Most metals' empty p shells aren't projected on, so their neighbours' counts and shares take in part of that weight."], "values": {"filled_shells": {"Zr 4d": {"electrons_per_atom": 3.2, "centre_eV": -1.91, "lower_mark_eV": -5.1, "upper_mark_eV": -0.3}, "Ni 3d": {"electrons_per_atom": 8.9, "centre_eV": -2.56, "lower_mark_eV": -3.9, "upper_mark_eV": -1.3}, "Al 3p": {"electrons_per_atom": 2.3, "centre_eV": -3.63, "lower_mark_eV": -7.6, "upper_mark_eV": -0.9}}, "states_at_the_fermi_level_per_eV_per_atom": 0.44, "mean_states_per_eV_per_atom_in_ranges_from_the_fermi_level": {"−1.5 to 0 eV": 0.56, "−0.3 to 0 eV": 0.45, "0 to 0.3 eV": 0.4, "0 to 1.5 eV": 0.35}, "shares_at_the_fermi_level_percent": {"Zr 4d": 49, "Al 3p": 27, "Ni 3d": 14, "the rest": 11}, "states_at_the_fermi_level_per_eV_per_atom_of_its_element": {"Zr 4d": 1.06, "Ni 3d": 0.3, "Al 3p": 0.19}}, "structure": {"cell": {"a": 6.456, "b": 3.928, "c": 6.435, "beta": 104.36}, "sites": [["Zr", "2e", 0.1726, 0.25, 0.1916], ["Ni", "2e", 0.7411, 0.25, 0.4486], ["Al", "2e", 0.0905, 0.25, 0.6688], ["Al", "2e", 0.4846, 0.25, 0.648], ["Al", "2e", 0.6568, 0.25, 0.0768]], "relaxed_in": "r²SCAN", "starting_structure": "a calculated one from the Alexandria database"}, "ground_state": {"method": "r²SCAN", "program": "our DFT code", "energy_above_hull_meV_per_atom": 66, "magnetic_order": "none"}, "notes_on_the_results": {"notes": ["Within 1.5 eV of the Fermi level the density of states, per eV and atom and averaged over about 0.1 eV, is highest (0.88) at the lower end of that range. Within 1.5 eV of the Fermi level it is lowest (0.20) at +0.60 eV.", "The remaining notes are on the crystal's structure and ground state.", "Another structure of this formula, one from Alexandria in space group Pnma, lies 22 meV per atom below the crystal."]}, "run_times": {"this_property": ["Our DFT code, r²SCAN single point with density of states (10 atoms, 324 k-points, 2,057-point k-mesh for the density of states): 31 s on 16 vCPUs (Intel Xeon)."]}}